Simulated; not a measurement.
{"formula": "La3RuAu", "space_group": "Pnma", "property": "relaxed structure and formation energy", "method": {"name": "r²SCAN", "program": "dft", "known_error": "On alloys and other crystals with few anions or none in our tests, it missed measured formation enthalpies by 0.05 eV per atom and volumes by 1.5% on average. Its competing phases and elements may have used any of our builds. Put on one zero, their energies agreed within 0.13 meV per atom in nine of ten, but about one magnetic run in fifty ended in another state."}, "notes": ["A learned potential took the relaxation's first steps, and DFT finished it. No distortion of lower symmetry was looked for, except any that an order of spins or orbitals brings, so the crystal may be unstable against one.", "The values with spin–orbit coupling rest on a further run, with no atom moved. All the others leave it out.", "The hull is built from a list of measured and predicted phases of these elements, in the same method. Most of those were relaxed by a learned potential and then loosely by DFT, which in a few left the potential's cell as it was.", "In our tests the cohesive energies of 22 transition metals missed by 0.4 eV per atom on average, and a compound carries its elements' errors in proportion.", "The states at the Fermi level are averaged over about 0.1 eV.", "A label such as La1 counts that element's sites, in the structure's order.", "The formation energy is relative to double hcp La, hcp Ru and fcc Au.", "Our list of phases has no other structure of this formula, so none was compared."], "structure": {"cell": {"a": 8.912, "b": 4.349, "c": 14.952}, "sites": [["La", "4c", 0.004, 0.25, 0.1117], ["La", "4c", 0.1757, 0.25, 0.7009], ["La", "4c", 0.3495, 0.25, 0.9643], ["Ru", "4c", 0.2946, 0.25, 0.5499], ["Au", "4c", 0.1162, 0.25, 0.3124]], "relaxed_in": "r²SCAN", "before_relaxation": {"source": "a guess, made by putting other elements into another crystal's structure, and relaxing or resizing it with learned potentials", "space_group": "Pnma", "cell": {"a": 8.344, "b": 4.621, "c": 14.561}, "sites": [["La", "4c", 0.0012, 0.25, 0.1138], ["La", "4c", 0.1649, 0.25, 0.7088], ["La", "4c", 0.3555, 0.25, 0.9778], ["Ru", "4c", 0.2955, 0.25, 0.5525], ["Au", "4c", 0.1212, 0.25, 0.3267]]}}, "values": {"formation_energy_eV_per_atom": -0.565, "energy_above_hull_meV_per_atom": 0, "cohesive_energy_eV_per_atom": 4.87, "band_gap_eV": 0.0, "states_at_fermi_level_per_eV_per_atom": 0.68, "unenhanced_sommerfeld_coefficient_mJ_per_K2_per_mol_of_atoms": 1.6, "density_g_per_cm3": 8.19, "volume_Å3_per_atom": 28.97, "magnetic_order": "none", "formation_energy_with_spin_orbit_eV_per_atom": -0.57, "band_gap_with_spin_orbit_eV": 0.0, "states_at_fermi_level_with_spin_orbit_per_eV_per_atom": 0.65, "dimensions_of_bonding": 3, "is_polar": false, "nearest_neighbours_Å": {"La–Ru": 2.49, "La–Au": 3.16}, "neighbours": {"La1": "3 Ru (2 at 2.97 and 1 at 3.05 Å), 2 Au at 3.16 and 3.64 Å and 9 La at 3.79 to 3.99 Å", "La2": "1 Ru at 2.49 Å, 4 Au (2 at 3.31 and 2 at 3.40 Å) and 5 La (1 at 3.81, 2 at 3.83 and 2 at 3.89 Å)", "La3": "2 Ru at 2.83 Å (100° apart), 2 Au at 3.16 Å and 6 La at 3.61 to 3.99 Å [1 more Ru at 3.97 Å]", "Ru": "6 La (1 at 2.49 and 5 at 2.83 to 3.05 Å) [octahedron, uneven bonds, angles 82 to 102°]", "Au": "8 La at 3.16 to 3.64 Å"}, "shortest_distances_of_other_pairs_Å": {"Ru–Au": 3.89}, "lowest_mixture_of_other_formulas": [{"formula": "La2Ru", "space_group": "Pnma", "share_of_atoms": 0.6, "formation_energy_eV_per_atom": -0.319, "structure_is_from": "OQMD"}, {"formula": "LaAu", "space_group": "Cmcm", "share_of_atoms": 0.4, "formation_energy_eV_per_atom": -0.9, "structure_is_from": "the Materials Project"}], "energy_above_that_mixture_meV_per_atom": -13}, "notes_on_the_results": {"notes": ["No lower state came from starting with parallel or opposed spins."]}, "run_times": {"relaxation_and_ground_state": ["The learned potential PET-MAD, first guess at the structure, which DFT may not use (20 atoms): 8 s on 4 vCPUs (AMD EPYC).", "r²SCAN single point, 2 runs (20 atoms): 38 s (60 k-points, light settings) and 63 s (16 k-points, spin-polarised) on 4 vCPUs (Intel Xeon).", "r²SCAN single point, 10 runs (20 atoms): from 13 s (180 k-points) to 55 s (60 k-points, spin-polarised, light settings) on 16 vCPUs, summing to 5.6 min.", "r²SCAN relaxation, 2 runs (20 atoms, 72 k-points): 24 s (2 steps) and 78 s (8 steps) on 16 vCPUs (Intel Xeon).", "r²SCAN single point with band energies (20 atoms, 84 k-points, bands at 114 k-points): 55 s on 16 vCPUs (Intel Xeon).", "r²SCAN single point with density of states (20 atoms, 32 k-points, 256-point k-mesh for the density of states): 15 s on 16 vCPUs (AMD EPYC).", "r²SCAN+SOC single point with density of states (20 atoms, 32 k-points, 256-point k-mesh for the density of states): 91 s on 16 vCPUs (Intel Xeon).", "Together these used 2.8 vCPU-hours."]}}